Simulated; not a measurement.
{"formula": "Rb3InOS2", "space_group": "C2/m", "property": "phonon spectrum", "method": {"name": "harmonic phonons by finite displacements in r²SCAN+rVV10", "program": "Our DFT code for the forces and phonopy 4.13 for the interpolation, with our own scripts for the force constants and sums", "known_error": "In our tests of r²SCAN, 11 of 136 crystals with a measured structure had an imaginary mode, and in 7 crystals whose lowest mode was at 20i to 73i cm⁻¹, VASP's lay within 9 cm⁻¹ of it."}, "notes": ["The LO–TO splitting is from Born charges and ε∞ found by perturbation theory in our DFT code with r²SCAN.", "The optical frequencies at Γ are without the shift of the longitudinal modes.", "The zone's boundary is listed only where a wave doubles the cell.", "A negative frequency is an imaginary one.", "Wavevectors q are in the reciprocal axes of the conventional cell. After ≡ comes the shortest equivalent one.", "The remaining notes are on the crystal's structure and ground state.", "The gap of an oxide of Zn, Cd, In or tetravalent Sn in r²SCAN+rVV10 is often half the real one."], "caution": "Some of these results are doubtful; see the notes after them.", "values": {"has_imaginary_modes": null, "highest_frequency_cm-1": 498, "optical_frequencies_at_gamma_cm-1": [42, 47, 51, 52, 56, 57, 62, 65, 68, 68, 71, 74, 78, 80, 81, 93, 96, 105, 107, 111, 137, 145, 153, 155, 161, 165, 169, 172, 173, 198, 219, 311, 315, 316, 337, 410, 420, 464, 488], "highest_longitudinal_frequency_at_gamma_cm-1": 498, "frequencies_at_zone_boundary_cm-1": {"q = (1, 0, 0) ≡ (0, 1, 0)": [-10, 27, 34, 44, 48, 51, 53, 54, 55, 65, 67, 70, 70, 72, 77, 80, 81, 89, 93, 103, 105, 106, 109, 121, 146, 152, 158, 159, 169, 170, 175, 175, 199, 234, 306, 317, 343, 344, 410, 419, 468, 489], "q = (1/2, 1/2, 1/2)": [25, 26, 35, 49, 50, 52, 54, 54, 56, 60, 64, 67, 70, 70, 74, 86, 87, 89, 92, 97, 97, 104, 109, 122, 149, 153, 160, 160, 171, 172, 177, 180, 198, 218, 311, 317, 320, 339, 407, 435, 472, 491], "q = (1, 0, 1/2) ≡ (0, 1, 1/2)": [26, 37, 44, 46, 51, 52, 54, 55, 59, 60, 63, 66, 73, 74, 78, 80, 84, 86, 92, 94, 96, 109, 111, 117, 142, 156, 157, 158, 166, 175, 184, 188, 189, 223, 314, 319, 325, 339, 407, 435, 468, 487], "q = (0, 0, 1/2)": [27, 31, 41, 44, 44, 46, 54, 60, 62, 67, 67, 68, 69, 71, 73, 74, 77, 84, 87, 89, 100, 110, 110, 135, 144, 154, 160, 166, 170, 172, 174, 189, 198, 212, 312, 314, 324, 334, 407, 437, 480, 488], "q = (1/2, 1/2, 0)": [29, 38, 38, 39, 48, 52, 55, 56, 57, 58, 59, 66, 73, 75, 77, 80, 82, 88, 88, 90, 102, 110, 111, 127, 143, 156, 158, 158, 165, 166, 178, 190, 192, 226, 308, 326, 328, 340, 410, 419, 484, 489]}, "dispersion_cm-1": {"(ζ, 0, 0)": {"ζ = 0": [0, 0, 0, 42, 47, 51, 53, 56, 57, 62, 65, 68, 68, 72, 74, 78, 80, 81, 93, 100, 105, 107, 111, 137, 145, 153, 155, 161, 165, 169, 172, 196, 198, 219, 311, 316, 332, 337, 410, 420, 488, 495], "ζ = 1/2*": [26, 36, 38, 43, 48, 50, 53, 53, 55, 60, 61, 66, 74, 75, 77, 80, 80, 86, 90, 93, 104, 108, 110, 125, 143, 157, 158, 160, 164, 166, 178, 190, 194, 223, 308, 327, 327, 340, 410, 419, 485, 489], "ζ = 1": [-10, 27, 34, 44, 48, 51, 53, 54, 55, 65, 67, 70, 70, 72, 77, 80, 81, 89, 93, 103, 105, 106, 109, 121, 146, 152, 158, 159, 169, 170, 175, 175, 199, 234, 306, 317, 343, 344, 410, 419, 468, 489]}, "(0, ζ, 0)": {"ζ = 0": [0, 0, 0, 42, 47, 51, 52, 56, 62, 65, 68, 68, 69, 71, 78, 80, 81, 84, 93, 96, 105, 107, 111, 137, 146, 155, 161, 162, 165, 169, 172, 173, 198, 242, 311, 315, 337, 349, 410, 419, 464, 488], "ζ = 1/2*": [5, 19, 34, 35, 46, 51, 55, 56, 61, 63, 65, 67, 71, 72, 76, 81, 83, 86, 93, 97, 104, 105, 112, 130, 147, 153, 159, 160, 167, 170, 173, 174, 198, 238, 308, 316, 339, 347, 410, 419, 466, 489], "ζ = 1": [-10, 27, 34, 44, 48, 51, 53, 54, 55, 65, 67, 70, 70, 72, 77, 80, 81, 89, 93, 103, 105, 106, 109, 121, 146, 152, 158, 159, 169, 170, 175, 175, 199, 234, 306, 317, 343, 344, 410, 419, 468, 489]}, "(0, 0, ζ)": {"ζ = 0": [0, 0, 0, 42, 47, 51, 53, 56, 57, 62, 65, 68, 68, 74, 75, 78, 81, 84, 93, 96, 105, 111, 114, 137, 145, 153, 155, 161, 165, 172, 172, 194, 198, 219, 311, 316, 320, 337, 410, 436, 479, 488], "ζ = 1/4*": [14, 25, 31, 39, 46, 51, 53, 54, 56, 66, 67, 70, 70, 72, 73, 78, 82, 84, 86, 93, 106, 106, 112, 136, 146, 153, 158, 165, 167, 171, 173, 192, 198, 216, 311, 315, 322, 336, 409, 437, 479, 488], "ζ = 1/2": [27, 31, 41, 44, 44, 46, 54, 60, 62, 67, 67, 68, 69, 71, 73, 74, 77, 84, 87, 89, 100, 110, 110, 135, 144, 154, 160, 166, 170, 172, 174, 189, 198, 212, 312, 314, 324, 334, 407, 437, 480, 488]}}, "density_of_states": {"bin_width_cm-1": 25, "percent_of_modes": [2, 10, 22, 13, 8, 4, 13, 6, 1, 1, 0, 0, 6, 4, 0, 0, 3, 2, 1, 3], "percent_imaginary": "<0.1"}, "mean_frequency_cm-1": null, "zero_point_energy_meV_per_atom": null, "vibrational_entropy_J_per_K_mol_atoms": null, "isochoric_heat_capacity_J_per_K_mol_atoms": null}, "structure": {"cell": {"a": 8.636, "b": 13.712, "c": 7.038, "beta": 99.54}, "sites": [["Rb", "4g", 0, 0.1642, 0], ["Rb", "4h", 0, 0.2402, 0.5], ["Rb", "4i", 0.368, 0, 0.1802], ["In", "4i", 0.1621, 0, 0.6292], ["O", "4i", 0.0763, 0, 0.3293], ["S", "8j", 0.1958, 0.3574, 0.2282]], "relaxed_in": "r²SCAN+rVV10", "starting_structure": "a calculated one, made by putting other elements into a structure from the Materials Project or the Crystallography Open Database and relaxing it with the learned potential PET-OMat"}, "ground_state": {"method": "r²SCAN+rVV10", "program": "our DFT code", "energy_above_hull_meV_per_atom": 28, "magnetic_order": "none"}, "notes_on_the_results": {"notes": ["The force constants are from frozen waves at 6 distinct wavevectors, on a superlattice that is at least 14 Å across. One more wave was calculated, where the interpolation was imaginary.", "It isn't settled whether any mode is imaginary. The lowest calculated mode is 10i cm⁻¹ at the zone-boundary point q = (1, 0, 0) ≡ (0, 1, 0). That mode's stiffness is within the calculation's noise of zero. It has 69% of its kinetic energy on Rb and 24% on S.", "The sums over the modes don't count as values, since they need every mode to be real, which is in doubt. With every imaginary mode taken as a real one of the same size, the sums over the zone give a mean frequency of 155 cm⁻¹, a zero-point energy of 28.9 meV per atom, and at 298 K an entropy of 40.6 and a heat capacity of 23.3 J/(K·mol of atoms). The lowest gap in the spectrum runs from 199 to 212 cm⁻¹.", "The dispersion's lines are in the reciprocal axes of the conventional cell, and run from Γ up to the wave that doubles the primitive cell. A point with * is interpolated, which is least sure for the lowest branches, and can make a real mode imaginary. At ζ = 0 the longitudinal modes have their shift for that direction. Here the interpolation may well make the lowest modes too soft."]}, "run_times": {"this_property": ["Our DFT code, r²SCAN+rVV10 single point, 119 runs: from 7 s (14 atoms, 64 k-points) to 89 s (70 atoms, 15 k-points) on 16 vCPUs, summing to 38 min.", "Our DFT code, r²SCAN DFPT permittivity and Born charges with their ground state (14 atoms, 40 k-points, further k-points of its own for the field's response): 25 s on 16 vCPUs (AMD EPYC).", "phonopy, phonon spectrum and thermal properties from given force constants (14 atoms): 4 s on 4 vCPUs (AMD EPYC).", "phonopy, phonon density of states from given force constants (14 atoms): 2 s on 4 vCPUs (AMD EPYC).", "phonopy, phonon dispersion from given force constants (14 atoms): 2 s on 4 vCPUs (AMD EPYC).", "Together these used 10 vCPU-hours."]}}